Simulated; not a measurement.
{"material": "AgMg(110) on Sc₂O₃(110) (bixbyite structure)", "family": "metal films on oxides and halides", "design": {"metal": "AgMg(110)", "substrate": "Sc2O3(110)"}, "interface": "AgMg(110) on Sc₂O₃(110) (bixbyite structure)", "metal_structure": "caesium chloride", "model": "A clean film on a clean face, at 0 K. It is strained to a common cell with at least six of its atoms to a layer, and never to a smaller one or a multiple of that, even where the two lattices match, so it usually meets the face at many different sites. The work of adhesion is the work to part them, or twice the metal's surface energy if that is less. The contact angle follows from it by the Young–Dupré equation.", "method": "r²SCAN+rVV10 with PAW at 450 eV, in the DFT code. The learned potential PET-MAD searched for the face's reconstruction and the film's placing, and DFT relaxed the lowest that it found, with the ceramic's lower half held and the film's outer layers rigid. There is no dipole correction. Each material's crystal and surface energy, and an insulator's band edges, were calculated once beforehand, and aren't among this design's timed runs.", "check_against_measurements": {"summary": "The work of adhesion was compared with published wetting, mostly read at second hand (Harding 1970, Ogino 1973, Li 1992, Gladkikh 2015, and others). Nearly all is of liquid drops, whose works were divided by 0.78, the median ratio of the liquids' measured tensions to the calculated surface energies. On 46 pairs, changes were 0.73 J/m² off, against 0.84 for predicting none, but changes of substrate alone were no better than predicting none, and Fe, Co and Ni on silica came out about 1 J/m² too low. So the least change is supported only for a change of metal. A single contact angle, fitted to all pairs, does better, at 0.60. Pairs that reacted in the laboratory were left out, though some are allowed here, such as Ti on MgO. The angle was not scored, and the height and the barrier are unchecked. Three pairs that were found later, on Y₂O₃ and BaTiO₃, were missed by 0.4 to 0.6 J/m², and leave those figures nearly as they are. Only 16 of the listed crystals were compared, so the rest are unchecked, as are films of Sb, Bi and compounds.", "properties": {"work of adhesion": {"bar": "missed, with an error in a change of 0.73 J/m² where at most 0.45 was allowed, and 73% of signs right where 80% were needed", "least_change_taken_as_resolved": "0.8 J/m²"}}, "failed": {"a work of adhesion's change between two substrates": "an error in a change of 0.68 J/m², against a bar of 0.45 and 0.60 for predicting no change"}}, "warnings": ["The film is perfectly ordered, and none of its elements is let gather at a face. Its contact angle is only formal."], "work_of_adhesion_J_per_m2": 0.98, "work_to_part_J_per_m2": 0.98, "work_to_part_before_sides_relax_J_per_m2": 1.53, "work_to_part_by_PET_MAD_J_per_m2": 0.85, "given_back_as_sides_relax_J_per_m2": {"film": 0.31, "ceramic": 0.24}, "contact_angle_degrees": 96, "metal_surface_energy_J_per_m2": 1.09, "ceramic_surface_energy_mean_of_both_faces_J_per_m2": 1.65, "first_layer_above_highest_ceramic_atom_angstrom": 2.13, "first_layer_to_nearest_ceramic_atom": {"Ag–Sc": {"least_angstrom": 2.84, "mean_angstrom": 3.24, "film_atoms": 9, "film_atoms_near_the_least": 2, "near_means_within_angstrom": 0.35}, "Ag–O": {"least_angstrom": 2.63, "mean_angstrom": 3.18, "film_atoms": 9, "film_atoms_near_the_least": 3, "near_means_within_angstrom": 0.35}, "Mg–Sc": {"least_angstrom": 3.05, "mean_angstrom": 3.19, "film_atoms": 9, "film_atoms_near_the_least": 8, "near_means_within_angstrom": 0.35}, "Mg–O": {"least_angstrom": 2.01, "mean_angstrom": 2.56, "film_atoms": 9, "film_atoms_near_the_least": 6, "near_means_within_angstrom": 0.35}}, "in_the_top_angstrom_of_a_cell_of_the_bare_face": "6 O and 4 Sc", "area_angstrom2": 136.2, "film_principal_strains": [-0.005, -0.005], "angle_as_laid_between_film_shortest_in_plane_bond_and_face_shortest_repeat_degrees": 0.0, "k_mesh": [3, 2, 1], "electron_barrier_with_HSE06_edges_eV": 1.77, "ceramic_HSE06_gap_on_its_mesh_eV": 5.7, "barrier_range_over_the_middle_atoms_eV": 0.31, "barrier_definition": "The bulk's HSE06 conduction edge, lined up on the electrostatic potential at the slab's middle atoms, less the slab's r²SCAN+rVV10 Fermi level. The range is the span of those atoms' line-ups. That span is between single sites of a thin, relaxed slab, and isn't the mean's error. In 173 test designs the innermost atoms alone moved the mean by at most about 0.25 eV.", "bulk_HSE06_and_r2SCAN_edges_seconds_on_16_CPUs": 738, "crystals": ["AgMg is indexed in Pm-3m, with a = 3.288 Å, as DFT relaxed it. It started from the Crystallography Open Database's entry 1509456, which PET-MAD relaxed first."], "structure_relaxed_by_PET_MAD": {"cell_angstrom": [[5.666, 8.012, 0.0], [-11.331, 8.012, 0.0], [0.0, 0.0, 32.967]], "elements": ["Sc", "Sc", "O", "O", "O", "O", "O", "O", "Sc", "Sc", "Sc", "Sc", "O", "O", "O", "O", "O", "O", "Sc", "Sc", "O", "O", "Sc", "Sc", "O", "O", "O", "O", "Sc", "Sc", "Sc", "Sc", "O", "O", "O", "O", "Sc", "Sc", "O", "O", "Sc", "Sc", "O", "O", "O", "O", "O", "O", "Sc", "Sc", "Sc", "Sc", "O", "O", "O", "O", "O", "O", "Sc", "Sc", "O", "O", "Sc", "Sc", "O", "O", "O", "O", "Sc", "Sc", "Sc", "Sc", "O", "O", "O", "O", "Sc", "Sc", "O", "O", "Sc", "Sc", "O", "O", "O", "O", "O", "O", "Sc", "Sc", "Sc", "Sc", "O", "O", "O", "O", "O", "O", "Sc", "Sc", "O", "O", "Sc", "Sc", "O", "O", "O", "O", "Sc", "Sc", "Sc", "Sc", "O", "O", "O", "O", "Sc", "Sc", "O", "O", "Sc", "Sc", "O", "O", "O", "O", "O", "O", "Sc", "Sc", "Sc", "Sc", "O", "O", "O", "O", "O", "O", "Sc", "Sc", "O", "O", "Sc", "Sc", "O", "O", "O", "O", "Sc", "Sc", "Sc", "Sc", "O", "O", "O", "O", "Sc", "Sc", "O", "O", "Mg", "Mg", "Mg", "Mg", "Mg", "Mg", "Mg", "Mg", "Mg", "Ag", "Ag", "Ag", "Ag", "Ag", "Ag", "Ag", "Ag", "Ag", "Mg", "Mg", "Mg", "Mg", "Mg", "Mg", "Mg", "Mg", "Mg", "Ag", "Ag", "Ag", "Ag", "Ag", "Ag", "Ag", "Ag", "Ag", "Mg", "Mg", "Mg", "Mg", "Mg", "Mg", "Mg", "Mg", "Mg", "Ag", "Ag", "Ag", "Ag", "Ag", "Ag", "Ag", "Ag", "Ag", "Mg", "Mg", "Mg", "Mg", "Mg", "Mg", "Mg", "Mg", "Mg", "Ag", "Ag", "Ag", "Ag", "Ag", "Ag", "Ag", "Ag", "Ag"], "positions_angstrom": [[1.056, 5.086, 5.617], [-1.777, 13.098, 5.617], [-5.975, 9.213, 5.5], [2.523, 9.213, 5.5], [-6.553, 14.744, 5.508], [-3.72, 6.732, 5.508], [0.433, 7.026, 5.58], [-8.065, 7.026, 5.58], [-7.3, 10.674, 5.794], [1.199, 10.674, 5.794], [-1.653, 6.725, 5.796], [-4.486, 14.737, 5.796], [-10.475, 8.684, 5.874], [-1.977, 8.684, 5.874], [-0.839, 4.728, 5.83], [-3.671, 12.741, 5.83], [2.112, 3.327, 5.669], [-0.72, 11.339, 5.669], [-4.054, 8.734, 5.96], [4.444, 8.734, 5.96], [-6.486, 11.991, 7.0], [-3.653, 3.979, 7.0], [1.596, 7.855, 7.01], [-6.903, 7.855, 7.01], [2.138, 5.746, 7.156], [-6.36, 5.746, 7.156], [-0.69, 2.316, 7.304], [-3.523, 10.328, 7.304], [-7.094, 13.99, 7.326], [-4.261, 5.977, 7.326], [1.361, 2.012, 7.245], [-1.472, 10.024, 7.245], [-7.857, 9.677, 7.42], [0.641, 9.677, 7.42], [-2.196, 6.198, 7.683], [-5.028, 14.211, 7.683], [-4.458, 12.124, 7.621], [-1.625, 4.112, 7.621], [3.655, 7.965, 7.674], [-4.843, 7.965, 7.674], [-7.31, 11.16, 8.888], [1.189, 11.16, 8.888], [-10.514, 8.743, 8.933], [-2.015, 8.743, 8.933], [0.821, 7.304, 8.915], [-7.677, 7.304, 8.915], [1.894, 3.238, 8.996], [-0.939, 11.25, 8.996], [1.614, 5.288, 9.134], [-6.884, 5.288, 9.134], [-4.035, 9.291, 9.107], [-1.202, 1.279, 9.107], [-0.41, 4.862, 9.195], [-3.242, 12.874, 9.195], [-7.555, 13.186, 9.267], [-4.722, 5.174, 9.267], [-5.269, 11.015, 9.269], [-2.437, 3.002, 9.269], [-1.206, 6.878, 9.362], [-9.705, 6.878, 9.362], [-4.995, 8.108, 10.507], [3.503, 8.108, 10.507], [-9.721, 9.876, 10.559], [-1.223, 9.876, 10.559], [-7.57, 10.054, 10.587], [0.928, 10.054, 10.587], [-5.253, 13.876, 10.77], [-2.42, 5.863, 10.77], [-7.082, 8.01, 10.808], [1.416, 8.01, 10.808], [-1.422, 4.009, 10.836], [-4.255, 12.021, 10.836], [-0.412, 2.149, 10.91], [-3.245, 10.161, 10.91], [1.897, 5.97, 11.083], [-6.601, 5.97, 11.083], [4.046, 6.153, 11.085], [-4.452, 6.153, 11.085], [-0.669, 7.912, 11.157], [-9.168, 7.912, 11.157], [-4.446, 9.16, 12.306], [-1.615, 1.144, 12.299], [-0.404, 4.987, 12.448], [-3.246, 13.006, 12.429], [1.887, 2.831, 12.438], [-0.934, 10.824, 12.434], [-5.255, 11.15, 12.497], [-2.427, 3.131, 12.483], [-1.619, 6.728, 12.551], [-4.447, 14.735, 12.553], [-7.287, 10.736, 12.553], [1.209, 10.725, 12.574], [-7.573, 12.79, 12.688], [-4.742, 4.772, 12.681], [-6.484, 8.738, 12.729], [2.011, 8.729, 12.746], [4.846, 7.282, 12.757], [-3.657, 7.289, 12.746], [1.616, 4.88, 12.844], [-6.88, 4.869, 12.827], [-9.281, 7.98, 14.011], [-0.803, 8.013, 14.004], [-1.237, 3.855, 14.04], [-4.035, 11.877, 14.043], [-3.51, 9.798, 14.08], [-0.67, 1.775, 14.051], [2.164, 6.308, 14.312], [-6.334, 6.332, 14.287], [-9.923, 10.008, 14.278], [-1.412, 10.029, 14.292], [4.253, 6.005, 14.298], [-4.251, 6.004, 14.282], [-4.99, 13.68, 14.398], [-2.181, 5.673, 14.359], [-7.83, 10.249, 14.563], [0.667, 10.247, 14.605], [-7.28, 8.156, 14.505], [1.204, 8.146, 14.527], [0.797, 3.983, 14.774], [-2.002, 12.034, 14.66], [-1.646, 7.128, 15.772], [-4.434, 15.113, 15.808], [-7.67, 12.758, 15.958], [-4.845, 4.733, 15.987], [-4.85, 11.31, 15.908], [-2.121, 3.233, 15.828], [4.779, 7.195, 15.974], [-3.777, 7.26, 15.921], [-4.043, 9.296, 16.048], [-1.274, 1.217, 16.0], [1.643, 5.263, 16.174], [-6.86, 5.285, 16.117], [-6.092, 8.912, 16.148], [2.352, 8.845, 16.19], [-10.393, 9.139, 16.146], [-1.936, 9.214, 16.214], [0.402, 6.958, 16.24], [-8.059, 7.028, 16.286], [-6.9, 10.894, 16.288], [1.539, 10.834, 16.414], [0.731, 4.043, 17.839], [-2.165, 12.076, 17.441], [-6.856, 13.862, 17.539], [-3.955, 5.858, 17.467], [-1.905, 5.931, 17.352], [-4.657, 14.087, 17.675], [-8.116, 9.953, 17.707], [0.342, 9.8, 17.733], [-1.429, 3.975, 17.555], [-4.235, 12.026, 17.708], [-7.059, 8.064, 17.667], [1.312, 7.945, 17.682], [2.568, 6.366, 17.812], [-5.938, 6.365, 17.943], [-3.815, 9.984, 18.092], [-0.942, 1.929, 17.862], [1.086, 2.032, 17.886], [-1.634, 10.243, 17.91], [-6.302, 11.93, 18.146], [-3.381, 3.974, 18.225], [1.181, 17.725, 19.955], [-0.432, 13.97, 19.911], [-7.197, 25.224, 20.828], [-1.842, 18.941, 19.381], [-3.821, 14.638, 19.508], [-5.016, 20.312, 19.883], [-6.479, 15.631, 20.604], [-8.718, 20.469, 20.142], [-3.985, 24.762, 20.72], [0.041, 20.859, 20.616], [-1.443, 16.445, 20.587], [3.029, 20.057, 20.56], [-3.031, 22.116, 20.416], [-4.222, 17.22, 20.583], [-6.093, 22.774, 20.458], [-7.014, 18.294, 20.466], [2.219, 15.193, 20.548], [-11.142, 19.246, 20.552], [1.602, 20.49, 22.858], [0.372, 15.96, 22.722], [-0.969, 11.596, 22.903], [-1.48, 21.416, 22.843], [-2.718, 16.996, 22.955], [-4.575, 22.166, 22.767], [-5.755, 17.966, 22.853], [-7.762, 23.089, 22.906], [-8.992, 18.791, 22.8], [-0.496, 18.639, 22.353], [-1.901, 14.267, 22.516], [2.433, 17.798, 22.804], [-3.222, 19.557, 21.794], [-4.861, 15.192, 22.812], [-6.84, 20.543, 22.258], [-2.389, 24.119, 22.88], [-10.102, 21.319, 22.494], [-5.53, 24.942, 22.974], [1.039, 18.293, 25.142], [-0.22, 13.842, 25.142], [-7.145, 25.415, 25.142], [-2.109, 19.183, 25.142], [-3.368, 14.732, 25.142], [-5.256, 20.074, 25.142], [-6.515, 15.622, 25.142], [-8.404, 20.964, 25.142], [-3.997, 24.525, 25.142], [0.094, 20.964, 25.142], [-1.164, 16.513, 25.142], [3.242, 20.074, 25.142], [-3.053, 21.854, 25.142], [-4.312, 17.403, 25.142], [-6.201, 22.744, 25.142], [-7.46, 18.293, 25.142], [1.983, 15.622, 25.142], [-10.607, 19.183, 25.142], [1.668, 20.519, 27.467], [0.409, 16.067, 27.467], [-0.85, 11.616, 27.467], [-1.479, 21.409, 27.467], [-2.738, 16.958, 27.467], [-4.627, 22.299, 27.467], [-5.886, 17.848, 27.467], [-7.774, 23.19, 27.467], [-9.033, 18.738, 27.467], [-0.535, 18.738, 27.467], [-1.794, 14.287, 27.467], [2.612, 17.848, 27.467], [-3.683, 19.628, 27.467], [-4.942, 15.177, 27.467], [-6.83, 20.519, 27.467], [-2.424, 24.08, 27.467], [-9.978, 21.409, 27.467], [-5.571, 24.97, 27.467]]}, "structure_relaxed_by_DFT": {"cell_angstrom": [[5.666, 8.012, 0.0], [-11.331, 8.012, 0.0], [0.0, 0.0, 32.967]], "elements": ["Sc", "Sc", "O", "O", "O", "O", "O", "O", "Sc", "Sc", "Sc", "Sc", "O", "O", "O", "O", "O", "O", "Sc", "Sc", "O", "O", "Sc", "Sc", "O", "O", "O", "O", "Sc", "Sc", "Sc", "Sc", "O", "O", "O", "O", "Sc", "Sc", "O", "O", "Sc", "Sc", "O", "O", "O", "O", "O", "O", "Sc", "Sc", "Sc", "Sc", "O", "O", "O", "O", "O", "O", "Sc", "Sc", "O", "O", "Sc", "Sc", "O", "O", "O", "O", "Sc", "Sc", "Sc", "Sc", "O", "O", "O", "O", "Sc", "Sc", "O", "O", "Sc", "Sc", "O", "O", "O", "O", "O", "O", "Sc", "Sc", "Sc", "Sc", "O", "O", "O", "O", "O", "O", "Sc", "Sc", "O", "O", "Sc", "Sc", "O", "O", "O", "O", "Sc", "Sc", "Sc", "Sc", "O", "O", "O", "O", "Sc", "Sc", "O", "O", "Sc", "Sc", "O", "O", "O", "O", "O", "O", "Sc", "Sc", "Sc", "Sc", "O", "O", "O", "O", "O", "O", "Sc", "Sc", "O", "O", "Sc", "Sc", "O", "O", "O", "O", "Sc", "Sc", "Sc", "Sc", "O", "O", "O", "O", "Sc", "Sc", "O", "O", "Mg", "Mg", "Mg", "Mg", "Mg", "Mg", "Mg", "Mg", "Mg", "Ag", "Ag", "Ag", "Ag", "Ag", "Ag", "Ag", "Ag", "Ag", "Mg", "Mg", "Mg", "Mg", "Mg", "Mg", "Mg", "Mg", "Mg", "Ag", "Ag", "Ag", "Ag", "Ag", "Ag", "Ag", "Ag", "Ag", "Mg", "Mg", "Mg", "Mg", "Mg", "Mg", "Mg", "Mg", "Mg", "Ag", "Ag", "Ag", "Ag", "Ag", "Ag", "Ag", "Ag", "Ag", "Mg", "Mg", "Mg", "Mg", "Mg", "Mg", "Mg", "Mg", "Mg", "Ag", "Ag", "Ag", "Ag", "Ag", "Ag", "Ag", "Ag", "Ag"], "positions_angstrom": [[1.056, 5.086, 5.617], [-1.777, 13.098, 5.617], [-5.975, 9.213, 5.5], [2.523, 9.213, 5.5], [-6.553, 14.744, 5.508], [-3.72, 6.732, 5.508], [0.433, 7.026, 5.58], [-8.065, 7.026, 5.58], [-7.3, 10.674, 5.794], [1.199, 10.674, 5.794], [-1.653, 6.725, 5.796], [-4.486, 14.737, 5.796], [-10.475, 8.684, 5.874], [-1.977, 8.684, 5.874], [-0.839, 4.728, 5.83], [-3.671, 12.741, 5.83], [2.112, 3.327, 5.669], [-0.72, 11.339, 5.669], [-4.054, 8.734, 5.96], [4.444, 8.734, 5.96], [-6.486, 11.991, 7.0], [-3.653, 3.979, 7.0], [1.596, 7.855, 7.01], [-6.903, 7.855, 7.01], [2.138, 5.746, 7.156], [-6.36, 5.746, 7.156], [-0.69, 2.316, 7.304], [-3.523, 10.328, 7.304], [-7.094, 13.99, 7.326], [-4.261, 5.977, 7.326], [1.361, 2.012, 7.245], [-1.472, 10.024, 7.245], [-7.857, 9.677, 7.42], [0.641, 9.677, 7.42], [-2.196, 6.198, 7.683], [-5.028, 14.211, 7.683], [-4.458, 12.124, 7.621], [-1.625, 4.112, 7.621], [3.655, 7.965, 7.674], [-4.843, 7.965, 7.674], [-7.31, 11.16, 8.888], [1.189, 11.16, 8.888], [-10.514, 8.743, 8.933], [-2.015, 8.743, 8.933], [0.821, 7.304, 8.915], [-7.677, 7.304, 8.915], [1.894, 3.238, 8.996], [-0.939, 11.25, 8.996], [1.614, 5.288, 9.134], [-6.884, 5.288, 9.134], [-4.035, 9.291, 9.107], [-1.202, 1.279, 9.107], [-0.41, 4.862, 9.195], [-3.242, 12.874, 9.195], [-7.555, 13.186, 9.267], [-4.722, 5.174, 9.267], [-5.269, 11.015, 9.269], [-2.437, 3.002, 9.269], [-1.206, 6.878, 9.362], [-9.705, 6.878, 9.362], [-4.995, 8.108, 10.507], [3.503, 8.108, 10.507], [-9.721, 9.876, 10.559], [-1.223, 9.876, 10.559], [-7.57, 10.054, 10.587], [0.928, 10.054, 10.587], [-5.253, 13.876, 10.77], [-2.42, 5.863, 10.77], [-7.082, 8.01, 10.808], [1.416, 8.01, 10.808], [-1.422, 4.009, 10.836], [-4.255, 12.021, 10.836], [-0.412, 2.149, 10.91], [-3.245, 10.161, 10.91], [1.897, 5.97, 11.083], [-6.601, 5.97, 11.083], [4.046, 6.153, 11.085], [-4.452, 6.153, 11.085], [-0.669, 7.912, 11.157], [-9.168, 7.912, 11.157], [-4.453, 9.162, 12.319], [-1.624, 1.144, 12.31], [-0.4, 4.992, 12.42], [-3.243, 13.01, 12.409], [1.887, 2.828, 12.416], [-0.94, 10.828, 12.412], [-5.261, 11.157, 12.481], [-2.431, 3.137, 12.468], [-1.624, 6.725, 12.564], [-4.453, 14.731, 12.569], [-7.29, 10.736, 12.568], [1.204, 10.729, 12.583], [-7.571, 12.79, 12.674], [-4.738, 4.774, 12.668], [-6.485, 8.736, 12.719], [2.012, 8.727, 12.728], [4.843, 7.283, 12.743], [-3.658, 7.291, 12.734], [1.617, 4.877, 12.858], [-6.88, 4.87, 12.838], [-9.286, 7.987, 13.988], [-0.808, 8.02, 13.977], [-1.225, 3.855, 14.04], [-4.033, 11.874, 14.051], [-3.51, 9.8, 14.057], [-0.662, 1.774, 14.025], [2.162, 6.32, 14.29], [-6.334, 6.34, 14.266], [-9.92, 10.007, 14.276], [-1.416, 10.03, 14.295], [4.245, 6.007, 14.314], [-4.255, 6.008, 14.298], [-4.994, 13.679, 14.383], [-2.182, 5.672, 14.339], [-7.831, 10.25, 14.55], [0.664, 10.256, 14.573], [-7.284, 8.161, 14.521], [1.201, 8.154, 14.533], [0.802, 3.986, 14.728], [-2.004, 12.034, 14.636], [-1.654, 7.143, 15.77], [-4.445, 15.121, 15.81], [-7.673, 12.753, 15.927], [-4.84, 4.747, 15.954], [-4.847, 11.312, 15.891], [-2.084, 3.245, 15.815], [4.775, 7.207, 15.953], [-3.782, 7.271, 15.905], [-4.046, 9.31, 16.061], [-1.261, 1.234, 16.003], [1.637, 5.28, 16.178], [-6.856, 5.303, 16.128], [-6.095, 8.911, 16.137], [2.371, 8.862, 16.147], [-10.384, 9.155, 16.133], [-1.942, 9.219, 16.186], [0.396, 6.991, 16.212], [-8.065, 7.043, 16.256], [-6.893, 10.902, 16.306], [1.556, 10.859, 16.395], [0.741, 4.065, 17.782], [-2.166, 12.071, 17.388], [-6.852, 13.865, 17.542], [-3.95, 5.874, 17.483], [-1.898, 5.924, 17.306], [-4.658, 14.075, 17.62], [-8.111, 9.958, 17.715], [0.34, 9.825, 17.644], [-1.422, 3.982, 17.578], [-4.231, 12.037, 17.721], [-7.074, 8.066, 17.67], [1.328, 7.974, 17.662], [2.561, 6.384, 17.733], [-5.954, 6.36, 17.902], [-3.811, 9.989, 18.066], [-0.933, 1.936, 17.85], [1.104, 2.051, 17.883], [-1.626, 10.249, 17.896], [-6.317, 11.931, 18.116], [-3.39, 3.98, 18.175], [1.184, 17.72, 19.948], [-0.472, 13.911, 19.882], [-7.226, 25.202, 20.794], [-1.825, 18.954, 19.432], [-3.807, 14.633, 19.519], [-4.976, 20.356, 19.861], [-6.461, 15.657, 20.567], [-8.774, 20.437, 20.118], [-3.978, 24.694, 20.712], [0.101, 20.859, 20.602], [-1.414, 16.411, 20.58], [3.03, 20.041, 20.553], [-2.917, 22.039, 20.441], [-4.207, 17.243, 20.576], [-6.126, 22.773, 20.426], [-7.029, 18.319, 20.419], [2.165, 15.154, 20.504], [-11.151, 19.191, 20.566], [1.605, 20.499, 22.843], [0.382, 15.98, 22.714], [-0.977, 11.587, 22.888], [-1.467, 21.412, 22.811], [-2.715, 16.983, 22.924], [-4.58, 22.181, 22.74], [-5.767, 17.968, 22.817], [-7.775, 23.098, 22.874], [-9.007, 18.769, 22.752], [-0.52, 18.65, 22.322], [-1.881, 14.27, 22.532], [2.44, 17.816, 22.791], [-3.329, 19.559, 21.949], [-4.867, 15.196, 22.786], [-6.837, 20.549, 22.228], [-2.375, 24.114, 22.868], [-10.1, 21.33, 22.546], [-5.546, 24.931, 22.943], [1.034, 18.291, 25.101], [-0.225, 13.839, 25.101], [-7.149, 25.413, 25.101], [-2.113, 19.181, 25.101], [-3.372, 14.73, 25.101], [-5.261, 20.071, 25.101], [-6.52, 15.62, 25.101], [-8.408, 20.961, 25.101], [-4.002, 24.522, 25.101], [0.09, 20.961, 25.102], [-1.169, 16.51, 25.102], [3.238, 20.071, 25.102], [-3.058, 21.852, 25.102], [-4.316, 17.4, 25.102], [-6.205, 22.742, 25.102], [-7.464, 18.291, 25.102], [1.979, 15.62, 25.102], [-10.612, 19.181, 25.102], [1.664, 20.516, 27.426], [0.405, 16.065, 27.426], [-0.854, 11.614, 27.426], [-1.484, 21.407, 27.426], [-2.743, 16.955, 27.426], [-4.631, 22.297, 27.426], [-5.89, 17.846, 27.426], [-7.779, 23.187, 27.426], [-9.038, 18.736, 27.426], [-0.539, 18.736, 27.426], [-1.798, 14.284, 27.426], [2.608, 17.846, 27.426], [-3.687, 19.626, 27.426], [-4.946, 15.175, 27.426], [-6.834, 20.516, 27.426], [-2.428, 24.077, 27.426], [-9.982, 21.406, 27.426], [-5.576, 24.968, 27.426]]}, "run_times": ["search of a film's placings with PET-MAD (232 atoms): 485 s on 16 vCPUs (AMD EPYC).", "r²SCAN+rVV10 relaxation of a slab, 5 runs (72 to 232 atoms): 51 to 1,169 s each on 16 vCPUs (AMD EPYC).", "r²SCAN+rVV10 levels of a slab (232 atoms): 299 s on 16 vCPUs (Intel Xeon)."]}